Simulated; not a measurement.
{"formula": "CsAuCl3", "space_group": "I4/mmm", "property": "spin–orbit splittings at the band edges", "method": {"name": "r²SCAN with spin–orbit coupling", "program": "dft", "known_error": "In our tests on 11 semiconductors with no atom heavier than tellurium, r²SCAN's split-off energies were typically 5% under the measured ones (in Carrier and Wei, arXiv:cond-mat/0403409), while its gaps are usually too narrow, and its spin splittings have had only one test against measurement (Sakano et al., arXiv:1205.3005)."}, "notes": ["The bands, and so the gap, were made self-consistent with spin–orbit coupling, with no atom moved.", "The crystal has an inversion, which with time reversal keeps every level twofold, so no band's spins are split.", "Coordinates of k are in the reciprocal axes of the conventional cell."], "caution": "The crystal's structure or ground state is in some doubt; see the notes after the results.", "structure": {"cell": {"a": 7.342, "c": 10.799}, "sites": [["Cs", "4d", 0, 0.5, 0.25], ["Au", "2a", 0, 0, 0], ["Au", "2b", 0, 0, 0.5], ["Cl", "4e", 0, 0, 0.2143], ["Cl", "8h", 0.2744, 0.2744, 0]], "relaxed_in": "r²SCAN+rVV10", "starting_structure": "a measured one from the Crystallography Open Database"}, "values": {"r²SCAN_gap_without_the_coupling_eV": 0.56, "r²SCAN_gap_with_the_coupling_eV": 0.53, "valence_top_at": "near k = (0.4, 0, 0.02)", "conduction_bottom_at": "near k = (0.5, 0, 0)", "valence_spin_splitting_meV": 0, "valence_spin_splitting_coefficient_α_eV_Å": 0, "conduction_spin_splitting_meV": 0, "conduction_spin_splitting_coefficient_α_eV_Å": 0}, "ground_state": {"method": "r²SCAN+rVV10", "program": "dft", "energy_above_hull_meV_per_atom": 0, "magnetic_order": "none"}, "notes_on_the_results": {"notes": ["Without the coupling, neither edge is a threefold level that lies clear of the other bands, so no split-off energy is given.", "The remaining notes are on the crystal's structure and ground state.", "In our tests on compounds of Rh, Ir, Pd, Pt or Au with oxygen or a halogen, so narrow a gap in r²SCAN+rVV10 was typically 45 to 65% narrower than HSE06's, which may itself be too wide."]}, "run_times": {"this_property": ["r²SCAN single point, 2 runs (10 atoms): 6 s (3×3×3 k-mesh) and 9 s (5×5×5 k-mesh) on 4 vCPUs.", "r²SCAN single point with band energies, 2 runs (10 atoms, 75 k-points): 8 s (bands at 24 k-points) and 17 s (bands at 62 k-points) on 4 vCPUs.", "r²SCAN+SOC single point with band energies (10 atoms, 75 k-points, with a search for the band edges over many further k-points): 22 s on 16 vCPUs (Intel Xeon).", "Together these used 8.5 vCPU-minutes."]}}